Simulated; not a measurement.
{"formula": "CsZnAs", "space_group": "P-6m2", "property": "relaxed structure and formation energy", "method": {"name": "r²SCAN+rVV10", "program": "dft"}, "notes": ["A learned potential took the relaxation's first steps, and DFT finished it. No distortion of lower symmetry was looked for, except any that an order of spins or orbitals brings, so the crystal may be unstable against one.", "The hull is built from a list of measured and predicted phases of these elements, in the same method. Most of those were relaxed by a learned potential and then loosely by DFT, which in a few left the potential's cell as it was.", "The formation energy is relative to bcc Cs, hcp Zn and grey As."], "caution": "Some of these results are doubtful; see the notes after them.", "values": {"formation_energy_eV_per_atom": -0.575, "energy_above_hull_meV_per_atom": 0, "cohesive_energy_eV_per_atom": 2.42, "band_gap_eV": 0.78, "gap_is_direct": false, "least_direct_gap_eV": 0.85, "density_g_per_cm3": 5.05, "volume_Å3_per_atom": 29.97, "magnetic_order": "none", "dimensions_of_bonding": 3, "is_polar": false, "nearest_neighbours_Å": {"Zn–As": 2.44, "Cs–Zn": 3.8}, "neighbours": {"Cs": "6 Zn at 3.80 Å, 6 As at 3.80 Å and 6 Cs at 4.22 Å [distorted CsAs₆ trigonal prism]", "Zn": "3 As at 2.44 Å and 6 Cs at 3.80 Å [ZnAs₃ trigonal plane]", "As": "3 Zn at 2.44 Å and 6 Cs at 3.80 Å [AsZn₃Cs₆ tricapped trigonal prism]"}, "lowest_mixture_of_other_formulas": [{"formula": "Cs2Zn5As4", "space_group": "Cmcm", "share_of_atoms": 0.611, "formation_energy_eV_per_atom": -0.435, "structure_is_by_analogy": true}, {"formula": "Cs4ZnAs2", "space_group": "R-3m", "share_of_atoms": 0.389, "formation_energy_eV_per_atom": -0.598, "structure_is_by_analogy": true}], "energy_above_that_mixture_meV_per_atom": -77}, "structure": {"cell": {"a": 4.222, "c": 5.825}, "sites": [["Cs", "1a", 0, 0, 0], ["Zn", "1d", "1/3", "2/3", 0.5], ["As", "1f", "2/3", "1/3", 0.5]], "relaxed_in": "r²SCAN+rVV10", "before_relaxation": {"source": "a calculated one, made by putting other elements into a structure from the Materials Project or the Crystallography Open Database and relaxing it with the learned potential PET-OMat", "space_group": "P-6m2", "cell": {"a": 4.308, "c": 5.962}, "sites": [["Cs", "1a", 0, 0, 0], ["Zn", "1d", "1/3", "2/3", 0.5], ["As", "1f", "2/3", "1/3", 0.5]]}}, "notes_on_the_results": {"notes": ["Through its 3 As, Zn shares corners with 6 Zn (Zn–As–Zn 120°). That count leaves out Cs.", "Only estimates put some other structures of this formula higher, so one may still be lower. They rest partly on a stored DFT result in the DFT code's r²SCAN, shifted by a fit to the scale of the DFT code's r²SCAN+rVV10, and partly on a structure that a learned potential relaxed, and DFT didn't. The nearest are in space groups P6_3/mmc and P4/nmm, and are estimated to lie about 15 and 25 meV per atom higher.", "The relaxed crystal is itself among the listed phases, one built by analogy with a form of KZnAs.", "No moments survive from a start with parallel spins.", "The band gap is indirect, from A to Γ. The least direct gap lies at Γ.", "At its size, the gap in r²SCAN+rVV10 is typically 20 to 40% too narrow, by our tests, and can be under half the real one."], "on_the_method": {"known_error": "On compounds with a large volume per atom in our tests, it missed measured formation enthalpies by 0.06 eV per atom and volumes by 1.7% on average. Its competing phases and elements may have used any of our builds. Put on one zero, their energies agreed within 0.13 meV per atom in nine of ten, but about one magnetic run in fifty ended in another state."}}, "run_times": {"relaxation_and_ground_state": ["The learned potential PET-MAD, first guess at the structure, which DFT may not use (3 atoms): 16 s on 4 vCPUs (Intel Xeon).", "r²SCAN+rVV10 single point, 3 runs (3 atoms): from 3 s (567 k-points) to 7 s (800 k-points) on 4 vCPUs, summing to 16 s.", "r²SCAN+rVV10 relaxation (3 atoms, 245 k-points, 5 steps): 9 s on 4 vCPUs (Intel Xeon).", "r²SCAN+rVV10 single point with band energies, 2 runs (3 atoms, 384 k-points): 4 s (bands at 12 k-points) and 5 s (bands at 130 k-points) on 4 vCPUs (AMD EPYC).", "Together these used 3.3 vCPU-minutes."]}}